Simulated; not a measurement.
{"formula": "PbFeO(BO3)", "space_group": "Pnma", "property": "relaxed structure and ground state", "method": {"name": "PBE+D3", "program": "dft", "in_general": "The crystal is relaxed with density functional theory in a plane-wave PAW code, using PBE+D3, with spin. That is PBE, a GGA functional, with the D3(BJ) correction for dispersion forces. DFT starts from a learned potential's guess (PET-MAD or PET-OMat) where that lies near the starting structure, and from the starting structure too where the guess goes far. A few collinear magnetic orders are tried wherever a moment survives, and the relaxation keeps the starting symmetry unless such an order lowers it. All this is at 0 K, for perfectly ordered crystals, without zero-point energy, spin–orbit coupling or a Hubbard U.", "caveats": ["Spin–orbit coupling, which is left out, may narrow or close this gap. In our tests on 186 insulators with lead, pooled over methods from PBE and r²SCAN to hybrids and G₀W₀, it took 0.3 eV off the gap in the median, and up to 1.4."]}, "caution": "Some of these results are doubtful; see the notes after them.", "structure": {"cell": {"a": 6.642, "b": 5.946, "c": 8.77}, "sites": [["Pb", "4c", 0.0245, 0.25, 0.3493], ["Fe", "4a", 0, 0, 0], ["B", "4c", 0.2835, 0.25, 0.7635], ["O", "4c", 0.2063, 0.25, 0.9102], ["O", "4c", 0.3873, 0.25, 0.3989], ["O", "8d", 0.1757, 0.5469, 0.191]], "relaxed_in": "PBE+D3", "starting_structure": "a measured one from the Crystallography Open Database", "before_relaxation": {"space_group": "Pnma", "cell": {"a": 7.009, "b": 5.941, "c": 8.334}, "sites": [["Pb", "4c", 0.0562, 0.25, 0.357], ["Fe", "4a", 0, 0, 0], ["B", "4c", 0.28, 0.25, 0.7657], ["O", "4c", 0.182, 0.25, 0.9106], ["O", "4c", 0.3929, 0.25, 0.3845], ["O", "8d", 0.1697, 0.5494, 0.195]]}}, "values": {"volume_Å3_per_atom": 12.37, "density_g_per_cm3": 6.48, "formation_energy_eV_per_atom": -1.67, "band_gap_eV": 0.37, "least_direct_gap_eV": 0.4, "magnetic_order": "antiferromagnetic", "net_spin_moment_μB_per_formula_unit": 0.0, "largest_atomic_spin_moment_μB": 3.44}, "measured": ["Measured at an unlisted temperature: a = 7.009 Å, b = 5.941 Å and c = 8.334 Å (Park et al., Chemistry of Materials, 2003; COD 4000265). The relaxed volume is 0.2% smaller. In the measured cell, the relaxed fractional coordinates put every atom within 0.24 Å of its measured place. One Pb atom's 4 nearest O in the measured crystal lie at a mean of 2.36 Å, and in the relaxed one the same atoms lie at a mean of 2.43 Å. Either the calculation or the measurement may be at fault, since published coordinates are often much less sure than the cell."], "notes_on_the_results": {"notes": ["Relaxed PbFeO(BO₃): space group Pnma, 28 atoms in the primitive cell, 12.37 Å³ per atom, 6.48 g/cm³", "Neighbours: Pb has 7 O (4 at 2.36 to 2.46 and 3 at 2.93 to 2.99 Å) [2 more O at 3.51 Å]. Fe has 6 O (2 at 1.89, 2 at 2.06 and 2 at 2.17 Å) [FeO₆ octahedron, uneven bonds, angles 83 to 97°]. B has 3 O (1 at 1.38 and 2 at 1.39 Å). O1 has 1 B at 1.38 Å, 2 Fe at 2.17 Å and 1 Pb at 2.99 Å. O2 has 2 Fe at 1.89 Å (104° apart) and 2 Pb at 2.36 and 2.45 Å. O3 has 1 B at 1.39 Å, 1 Fe at 2.06 Å (B–O–Fe 127°) and 2 Pb at 2.46 and 2.93 Å. The shortest Fe–Fe distance is 2.97 Å, Pb–B 3.32 Å, Pb–Fe 3.41 Å and Pb–Pb 3.75 Å.", "Formation energy: −1.670 eV per atom, from fcc Pb (space group Fm-3m), ferromagnetic bcc Fe (space group Im-3m), α-rhombohedral B (space group R-3m) and O₂ molecules.", "D3's coefficients for Fe aren't steady in this crystal. As its lengths go from 85% to 102%, their change moves D3's energy by 23 meV per atom, by the program s-dftd3. In our tests of HSE06+D3, crystals in which it moved by over 8 meV per atom typically came out 2% larger in volume than in r²SCAN+rVV10, and others 3% smaller. So this cell and its energy may be false.", "Magnetism: antiferromagnetic, with no net moment. Spins are opposed in all of the Fe–Fe pairs at 2.97 Å. The spins form alternating (010) layers, 3.0 Å apart. The moments within atomic spheres, whose radii are about 0.4 of each atom's shortest bond and so grow with it, are Fe ±3.44, O3 ±0.05 μB.", "This is the lowest state found from 15 collinear starts. On the structure relaxed from parallel spins, rougher runs with fewer k-points give the states these energies in meV per Fe, by the share of Fe–Fe pairs that are opposed: this order (all at 2.96 Å, none at 5.51 Å and none at 6.71 Å), −187; all at 2.96 Å, half at 5.51 Å and none at 6.71 Å, −175; all at 2.96 Å, half at 5.51 Å and all at 6.71 Å, −175; all at 2.96 Å, all at 5.51 Å and none at 6.71 Å, −163; parallel, 0. With each relaxed and with the full k-points, this state lies 202 meV per Fe below parallel spins. The list leaves out further states, from −111 up. In the list, the state at 0 is a metal.", "Band gap (PBE+D3): 0.37 eV, indirect, from the zone-boundary point k = (0.5, 0.5, 0.5) to Γ. The least direct gap is 0.40 eV, at the zone-boundary point k = (0, 0.5, 0). Spin–orbit coupling, which is left out, may narrow or close this gap. In our tests on 186 insulators with lead, pooled over methods from PBE and r²SCAN to hybrids and G₀W₀, it took 0.3 eV off the gap in the median, and up to 1.4. Here k is in the reciprocal axes of the conventional cell."], "on_the_method": {"caveats": ["D3's coefficients for Fe aren't steady in this crystal. As its lengths go from 85% to 102%, their change moves D3's energy by 23 meV per atom, by the program s-dftd3. In our tests of HSE06+D3, crystals in which it moved by over 8 meV per atom typically came out 2% larger in volume than in r²SCAN+rVV10, and others 3% smaller. So this cell and its energy may be false.", "D3's coefficients change steeply with this crystal's size, which may have given it a false cell, energy, modulus or magnetic order."]}}, "run_times": {"this_calculation": ["The learned potential PET-OMat, first guess at the structure, which DFT may not use (28 atoms): 12 s on 4 vCPUs (Intel Xeon).", "PBE+D3 single point, 4 runs (28 atoms): from 14 s (72 k-points, light settings) to 26 s (64 k-points, spin-polarised, light settings) on 4 vCPUs (AMD EPYC), summing to 78 s.", "PBE+D3 single point, 15 runs (spin-polarised): from 11 s (28 atoms, 72 k-points, light settings) to 74 s (56 atoms, 32 k-points, light settings) on 16 vCPUs, summing to 7.3 min.", "PBE+D3 relaxation, 3 runs (28 atoms): from 19 s (72 k-points, spin-polarised, 8 steps) to 48 s (120 k-points, 8 steps) on 16 vCPUs (AMD EPYC), summing to 92 s.", "PBE+D3 single point with band energies, 2 runs (28 atoms, 120 k-points, spin-polarised): 18 s (bands at 31 k-points) and 89 s (bands at 157 k-points) on 16 vCPUs (AMD EPYC).", "s-dftd3, D3 dispersion energies at several volumes (28 atoms): 2 s on 4 vCPUs (AMD EPYC).", "Together these used 2.9 vCPU-hours."]}}